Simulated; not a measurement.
{"material": "amorphous SiO₂/largely crystalline HfO₂ with an oxide layer of 50% Ce and 50% Po", "family": "dipole layers between amorphous silica and largely crystalline hafnia", "design": {"dopant": "Ce", "codopant": "Po", "share": 50}, "added_cations_1e14_per_cm2": {"Ce": 3.63, "Po": 3.63}, "method": "Learned potentials made this structure. NEP89 quenched the two films, and PET-MAD relaxed them, and then, with every mass set to 25 u, melted the middle of the stack at 5000 K, held it at 3200 K for 4.5 ps, cooled it to 1400 K in 9 ps and then to 100 K, and relaxed it. r²SCAN at 500 eV (PAW, Γ point, dipole correction) then relaxed it for up to 12 steps, towards 0.12 eV/Å. Atoms tagged 0 stayed where the potentials put them, and those tagged 2 moved as one body. The undoped stacks' and crystalline oxides' values were calculated beforehand in the DFT code, with the same PAW files. A threshold shift is the vacuum step of a blank, which is the same stack with a layer of HfO₂, less this stack's.", "check_against_measurements": "This method missed its check: for six elements, differences between mean shifts were 0.32 V off, where 0.25 was allowed and predicting no change gives 0.44. That supports a large change's direction, and not its size. The other quantities are unchecked. No measured shift was compared for Ce. No measured shift was compared for Po.", "limits": "There is no silicon channel, gate metal or fixed charge, and the layer was put at the interface by hand. The potentials have no explicit long-range electrostatics. PET-MAD's energies favour large dipoles more than r²SCAN's do, so it probably exaggerates differences between layers. The slab's free faces can set its gap. The melt's height is fixed by an assumed volume for each oxide, which the added thickness mostly repeats.", "note": "This is one small glass. Its step scatters from glass to glass by 0.6 to 1.2 V, depending on the layer, so only the mean of many is a prediction. A state's shares are as the DFT code divides it among the atoms, and another division would give other shares.", "zero_of_the_shifts": "The blank only adds HfO₂ to HfO₂, which should shift nothing, yet its vacuum step lies 0.26 ± 0.05 V from that of the stack with no layer, for an unknown cause. So the zero of these shifts is unsure by about that much, and those from the blank were mostly more negative than the measured ones.", "threshold_shift_of_all_cells_V": {"mean": -0.741, "standard_error": 0.06, "cells": 122, "mean_from_the_stack_with_no_layer": -0.474}, "r2SCAN": {"vacuum_step_hafnia_less_silica_eV": -0.888, "slab_gap_eV": 0.737, "highest_filled_state_shares": {"O": 0.94, "Si": 0.0, "Hf": 0.05, "Ce": 0.01, "Po": 0.0}, "lowest_empty_state_shares": {"O": 0.03, "Si": 0.0, "Hf": 0.0, "Ce": 0.97, "Po": 0.0}, "threshold_shift_V": -0.605, "largest_force_left_eV_per_angstrom": 0.073, "dopants": {"Ce": {"effective_coordination_number": 5.02, "oxygen_bond_angstrom": 2.228, "share_of_its_oxygens_on_Si": 0.35, "share_of_its_oxygens_on_Hf": 0.57}, "Po": {"effective_coordination_number": 3.74, "oxygen_bond_angstrom": 2.094, "share_of_its_oxygens_on_Si": 0.13, "share_of_its_oxygens_on_Hf": 0.73}}, "Si_O_Si_bridges": 44, "oxygens_on_one_Si": 9, "O_O_bonds": 0}, "HSE06_on_that_structure": {"vacuum_step_hafnia_less_silica_eV": -0.876, "slab_gap_eV": 2.076}, "structure_from_the_learned_potentials": {"cell_angstrom": [10.5, 10.5, 30.0], "elements": "O Si Si O O Si Si O O Si O O Si O O O O O Si O O O O O O O O O Si O O Si O O O Si Si O O O Si O O O Si O O Si O O Si Si Si O Si O O O O Si O O Si Si Si O Si Si O O O O Hf Hf O Hf Hf O O O Hf Hf O O O O O O O O O O Hf O O O Hf Hf Hf O O O O O O Hf O Hf O O O O O O O O O Hf Hf Hf O O O Hf O O O Hf O O Hf Hf Hf O O Hf O O Hf O O Hf O Hf O O Ce O O Po O Ce O O O O O O Po O Po Ce O Po Ce O O O", "tags": "100010111110100100110000101010101110111100001000010111000110101000100110121112112212122212122221121221112221121211222221211111121211212222111122111111111111111111111111", "positions_angstrom": [[10.229, 0.121, 10.129], [2.773, 7.508, 6.321], [5.548, 6.995, 7.125], [3.584, 1.217, 8.066], [1.675, 1.868, 9.964], [3.217, 6.475, 8.831], [9.572, 5.481, 10.799], [2.0, 2.753, 13.524], [3.662, 0.244, 10.452], [4.037, 10.225, 11.93], [9.98, 2.363, 11.55], [2.497, 7.604, 7.92], [2.124, 1.114, 13.51], [8.548, 8.969, 6.163], [0.393, 4.509, 6.9], [3.217, 8.898, 12.328], [6.854, 7.806, 7.637], [10.115, 5.268, 9.263], [3.236, 1.557, 9.611], [5.365, 5.112, 10.548], [9.142, 8.653, 8.733], [6.147, 5.694, 6.364], [2.276, 0.732, 5.934], [8.913, 0.657, 7.7], [0.372, 5.544, 11.775], [10.33, 0.14, 5.556], [8.082, 9.251, 11.932], [8.212, 4.478, 7.607], [0.517, 1.266, 10.953], [4.796, 1.503, 5.784], [8.587, 4.306, 11.397], [2.027, 4.667, 6.853], [3.165, 6.509, 10.493], [5.665, 10.111, 11.977], [4.096, 2.848, 10.024], [0.05, 9.358, 9.154], [5.468, 3.672, 9.825], [4.307, 3.669, 14.638], [3.697, 0.833, 13.102], [4.831, 6.679, 12.63], [6.69, 4.342, 7.064], [7.545, 0.778, 5.44], [4.416, 7.71, 6.169], [2.776, 3.269, 6.444], [7.169, 10.453, 11.451], [5.593, 3.934, 8.206], [2.401, 5.958, 5.886], [9.656, 5.201, 7.715], [9.346, 6.672, 7.104], [7.74, 1.389, 12.06], [8.824, 0.057, 6.168], [3.005, 4.081, 13.753], [8.593, 7.796, 12.379], [0.884, 8.335, 10.121], [1.202, 10.078, 6.261], [2.55, 5.073, 8.342], [4.798, 6.534, 8.485], [8.727, 6.85, 11.046], [6.615, 2.919, 10.635], [6.364, 1.635, 6.197], [8.599, 2.323, 9.458], [6.475, 1.238, 7.779], [8.294, 2.707, 11.022], [3.366, 1.736, 6.55], [7.773, 1.135, 8.762], [0.888, 9.844, 7.852], [4.257, 5.702, 11.526], [8.456, 7.984, 7.429], [6.737, 3.186, 5.952], [3.484, 4.489, 12.249], [7.227, 0.076, 9.855], [1.851, 8.677, 5.668], [6.088, 1.285, 18.904], [4.608, 2.28, 24.134], [4.494, 2.441, 18.444], [7.997, 3.413, 20.389], [0.993, 8.866, 20.416], [2.856, 1.132, 24.558], [1.186, 3.638, 19.366], [9.56, 2.254, 20.377], [2.854, 10.198, 23.031], [6.36, 10.196, 23.029], [4.734, 7.966, 18.363], [4.607, 3.533, 22.553], [7.543, 2.673, 18.452], [6.359, 8.823, 24.499], [9.858, 8.822, 24.511], [8.118, 8.785, 22.548], [6.126, 2.478, 20.61], [2.855, 6.384, 24.56], [6.294, 7.738, 20.797], [4.607, 0.808, 22.744], [9.855, 4.942, 23.035], [8.107, 6.061, 22.74], [6.358, 1.131, 24.558], [6.97, 8.051, 15.995], [7.974, 6.793, 20.608], [4.607, 7.531, 24.131], [7.796, 9.977, 16.229], [1.099, 8.785, 22.548], [8.11, 3.535, 22.551], [10.247, 10.32, 20.955], [4.995, 5.168, 17.961], [9.448, 4.406, 17.698], [1.106, 0.812, 22.742], [2.854, 4.944, 23.038], [4.606, 6.058, 22.745], [0.798, 1.476, 19.921], [9.46, 4.969, 20.865], [6.359, 3.573, 24.506], [6.232, 2.47, 16.108], [8.109, 0.812, 22.739], [8.079, 3.064, 14.373], [8.939, 1.115, 16.492], [1.106, 3.534, 22.555], [2.853, 8.824, 24.499], [6.357, 6.383, 24.558], [8.109, 2.278, 24.133], [6.357, 4.945, 23.035], [4.626, 3.686, 16.768], [4.608, 8.783, 22.548], [2.697, 1.867, 20.648], [0.971, 5.867, 17.741], [0.924, 3.694, 17.318], [4.942, 6.533, 15.576], [7.756, 6.819, 18.602], [9.533, 8.982, 16.484], [8.109, 7.531, 24.131], [1.076, 10.101, 18.863], [9.853, 3.571, 24.509], [8.336, 3.037, 16.519], [4.077, 3.154, 20.492], [1.104, 7.532, 24.132], [2.729, 3.923, 16.691], [9.854, 6.379, 24.56], [9.857, 10.193, 23.033], [9.857, 1.128, 24.56], [1.105, 6.059, 22.744], [4.647, 8.712, 20.323], [6.816, 5.091, 20.847], [0.81, 1.776, 17.856], [6.109, 6.722, 17.395], [2.857, 3.573, 24.51], [1.106, 2.278, 24.137], [10.348, 3.2, 15.636], [10.059, 7.405, 20.35], [1.429, 7.659, 12.023], [3.038, 4.835, 20.906], [2.867, 9.582, 20.952], [2.818, 7.008, 17.48], [2.054, 8.611, 16.651], [10.366, 4.148, 13.705], [2.327, 7.396, 19.473], [7.4, 5.229, 16.459], [7.523, 7.155, 13.432], [10.093, 8.032, 12.978], [1.234, 0.567, 12.25], [1.868, 5.148, 14.183], [6.341, 2.072, 14.03], [6.688, 10.326, 17.744], [9.182, 6.298, 16.757], [0.97, 5.52, 20.13], [5.608, 10.383, 20.281], [5.701, 7.802, 14.187], [0.629, 10.359, 16.701], [9.654, 5.696, 14.819], [1.648, 0.481, 14.878], [6.889, 0.176, 14.55]]}, "structure_after_r2SCAN": {"cell_angstrom": [10.5, 10.5, 30.0], "elements": "O Si Si O O Si Si O O Si O O Si O O O O O Si O O O O O O O O O Si O O Si O O O Si Si O O O Si O O O Si O O Si O O Si Si Si O Si O O O O Si O O Si Si Si O Si Si O O O O Hf Hf O Hf Hf O O O Hf Hf O O O O O O O O O O Hf O O O Hf Hf Hf O O O O O O Hf O Hf O O O O O O O O O Hf Hf Hf O O O Hf O O O Hf O O Hf Hf Hf O O Hf O O Hf O O Hf O Hf O O Ce O O Po O Ce O O O O O O Po O Po Ce O Po Ce O O O", "tags": "100010111110100100110000101010101110111100001000010111000110101000100110121112112212122212122221121221112221121211222221211111121211212222111122111111111111111111111111", "positions_angstrom": [[10.247, 0.143, 10.122], [2.773, 7.508, 6.321], [5.548, 6.995, 7.125], [3.584, 1.217, 8.066], [1.663, 1.935, 9.91], [3.217, 6.475, 8.831], [9.537, 5.544, 10.76], [1.969, 2.97, 13.464], [3.611, 0.281, 10.445], [4.013, 10.344, 11.938], [9.976, 2.441, 11.47], [2.497, 7.604, 7.92], [2.13, 1.331, 13.472], [8.548, 8.969, 6.163], [0.393, 4.509, 6.9], [3.22, 9.017, 12.392], [6.854, 7.806, 7.637], [10.115, 5.268, 9.263], [3.225, 1.598, 9.593], [5.409, 5.162, 10.512], [9.142, 8.653, 8.733], [6.147, 5.694, 6.364], [2.276, 0.732, 5.934], [8.913, 0.657, 7.7], [0.337, 5.633, 11.73], [10.33, 0.14, 5.556], [8.018, 9.298, 12.0], [8.212, 4.478, 7.607], [0.515, 1.333, 10.906], [4.796, 1.503, 5.784], [8.573, 4.366, 11.37], [2.027, 4.667, 6.853], [3.176, 6.574, 10.476], [5.641, 10.238, 11.97], [4.102, 2.871, 10.025], [0.05, 9.358, 9.154], [5.472, 3.699, 9.824], [4.304, 3.855, 14.529], [3.692, 1.027, 13.04], [4.832, 6.788, 12.567], [6.69, 4.342, 7.064], [7.545, 0.778, 5.44], [4.416, 7.71, 6.169], [2.776, 3.269, 6.444], [7.162, 10.525, 11.469], [5.593, 3.934, 8.206], [2.401, 5.958, 5.886], [9.656, 5.201, 7.715], [9.346, 6.672, 7.104], [7.777, 1.446, 12.047], [8.824, 0.057, 6.168], [3.002, 4.282, 13.655], [8.582, 7.835, 12.346], [0.878, 8.353, 10.158], [1.202, 10.078, 6.261], [2.55, 5.073, 8.342], [4.798, 6.534, 8.485], [8.682, 6.908, 10.997], [6.602, 2.96, 10.676], [6.364, 1.635, 6.197], [8.555, 2.364, 9.427], [6.475, 1.238, 7.779], [8.297, 2.756, 10.997], [3.366, 1.736, 6.55], [7.773, 1.135, 8.762], [0.888, 9.844, 7.852], [4.304, 5.783, 11.47], [8.456, 7.984, 7.429], [6.737, 3.186, 5.952], [3.512, 4.562, 12.14], [7.246, 0.088, 9.869], [1.851, 8.677, 5.668], [6.088, 1.557, 18.831], [4.603, 2.61, 23.993], [4.505, 2.691, 18.309], [8.002, 3.73, 20.272], [1.008, 9.186, 20.286], [2.852, 1.461, 24.417], [1.298, 3.94, 19.222], [9.614, 2.642, 20.315], [2.85, 10.527, 22.89], [6.356, 10.526, 22.888], [4.707, 8.231, 18.234], [4.603, 3.863, 22.411], [7.579, 2.884, 18.347], [6.355, 9.153, 24.358], [9.853, 9.152, 24.369], [8.114, 9.115, 22.407], [6.132, 2.798, 20.483], [2.851, 6.714, 24.418], [6.294, 8.023, 20.664], [4.603, 1.138, 22.602], [9.85, 5.272, 22.894], [8.102, 6.39, 22.598], [6.354, 1.461, 24.416], [6.935, 8.27, 15.896], [7.997, 7.12, 20.496], [4.602, 7.86, 23.99], [7.73, 10.207, 16.162], [1.095, 9.114, 22.407], [8.105, 3.865, 22.41], [10.254, 10.65, 20.788], [4.952, 5.42, 17.881], [9.433, 4.666, 17.606], [1.102, 1.141, 22.601], [2.849, 5.274, 22.896], [4.601, 6.388, 22.604], [0.807, 1.801, 19.847], [9.454, 5.315, 20.722], [6.354, 3.902, 24.364], [6.232, 2.744, 15.989], [8.105, 1.141, 22.598], [8.083, 3.266, 14.257], [8.884, 1.338, 16.321], [1.102, 3.863, 22.414], [2.848, 9.153, 24.358], [6.353, 6.712, 24.417], [8.105, 2.608, 23.992], [6.353, 5.274, 22.893], [4.616, 3.942, 16.659], [4.604, 9.113, 22.407], [2.735, 2.197, 20.544], [0.95, 6.136, 17.583], [0.917, 3.969, 17.225], [4.925, 6.716, 15.492], [7.775, 7.095, 18.472], [9.473, 9.227, 16.466], [8.104, 7.86, 23.989], [1.17, 10.422, 18.734], [9.848, 3.9, 24.368], [8.322, 3.275, 16.436], [4.09, 3.495, 20.363], [1.099, 7.861, 23.991], [2.715, 4.154, 16.542], [9.85, 6.709, 24.419], [9.853, 10.522, 22.892], [9.852, 1.457, 24.419], [1.1, 6.389, 22.603], [4.659, 9.012, 20.212], [6.826, 5.407, 20.692], [0.604, 2.083, 17.8], [6.087, 6.967, 17.341], [2.852, 3.903, 24.369], [1.102, 2.607, 23.996], [10.344, 3.397, 15.554], [10.064, 7.736, 20.217], [1.484, 7.649, 12.07], [3.039, 5.179, 20.773], [2.879, 9.896, 20.808], [2.776, 7.3, 17.356], [1.969, 8.842, 16.487], [10.326, 4.292, 13.638], [2.282, 7.688, 19.333], [7.379, 5.461, 16.364], [7.529, 7.158, 13.399], [10.094, 8.078, 12.901], [1.232, 0.731, 12.247], [1.924, 5.438, 13.992], [6.342, 2.298, 13.95], [6.648, 10.566, 17.68], [9.156, 6.541, 16.665], [0.976, 5.822, 20.01], [5.654, 10.667, 20.232], [5.741, 7.913, 14.095], [0.564, 10.64, 16.648], [9.709, 5.876, 14.761], [1.713, 0.758, 14.877], [6.768, 0.4, 14.505]]}, "run_times": ["melt and quench of 2 cells with the learned potential PET-MAD, 64 runs (168 atoms): 2,161 to 6,933 s each on 4 vCPUs (AMD EPYC, Intel Xeon).", "r²SCAN relaxation, 127 runs (168 atoms): 713 to 6,654 s each on 16 vCPUs (AMD EPYC, Intel Xeon).", "HSE06 single point, 4 runs (168 atoms): 959 to 1,657 s each on 16 vCPUs (AMD EPYC, Intel Xeon).", "r²SCAN relaxation, with no result as it passed its time limit: 21,604 s on 16 vCPUs (Intel Xeon)."]}